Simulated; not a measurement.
{"formula": "YTaO4", "space_group": "I4_1/a", "property": "relaxed structure and formation energy", "method": {"name": "r²SCAN", "program": "dft", "known_error": "On oxides and halides in our tests, it missed measured formation enthalpies by 0.07 eV per atom and volumes by 1% on average. Its competing phases and elements may have used one too. Put on one zero, their energies agreed within 0.13 meV per atom in nine of ten, but about one magnetic run in fifty ended in another state."}, "notes": ["A learned potential took the relaxation's first steps, and DFT finished it. No distortion of lower symmetry was looked for, except any that an order of spins or orbitals brings, so the crystal may be unstable against one.", "The values with spin–orbit coupling rest on a further run, with no atom moved. All the others leave it out.", "The hull is built from a list of measured and predicted phases of these elements, in the same method. Most of those were relaxed by a learned potential and then loosely by DFT, which in a few left the potential's cell as it was.", "In our tests the cohesive energies of 22 transition metals missed by 0.4 eV per atom on average, and a compound carries its elements' errors in proportion.", "The formation energy is relative to hcp Y (ferromagnetic in r²SCAN, unlike the real metal; the moments lower it by about 40 meV per atom), bcc Ta and O₂ molecules.", "In a wide-gap oxide of Ti, V, Nb, Ta, Mo or W, the gap in r²SCAN is typically 0 to 15% below the measured edge of absorption, by our tests."], "caution": "Some of these results are doubtful; see the notes after them.", "values": {"formation_energy_eV_per_atom": -3.548, "energy_above_hull_meV_per_atom": 15, "cohesive_energy_eV_per_atom": 7.45, "band_gap_eV": 4.97, "gap_is_direct": false, "least_direct_gap_eV": 5.23, "density_g_per_cm3": 7.49, "volume_Å3_per_atom": 12.34, "magnetic_order": "none", "formation_energy_with_spin_orbit_eV_per_atom": -3.545, "band_gap_with_spin_orbit_eV": 4.95, "least_direct_gap_with_spin_orbit_eV": 5.21, "dimensions_of_bonding": 3, "is_polar": false, "nearest_neighbours_Å": {"Ta–O": 1.88, "Y–O": 2.34}, "neighbours": {"Y": "8 O (4 at 2.34 and 4 at 2.37 Å) [YO₈ triangular dodecahedron]", "Ta": "4 O at 1.88 Å [TaO₄ tetrahedron, angles 106 to 116°]", "O": "1 Ta at 1.88 Å and 2 Y at 2.34 and 2.37 Å"}, "shortest_distances_of_other_pairs_Å": {"Y–Ta": 3.68, "Y–Y": 3.78, "Ta–Ta": 3.78}, "lowest_mixture_of_other_formulas": [{"formula": "YTa3O9", "space_group": "P2_1/m", "share_of_atoms": 0.542, "formation_energy_eV_per_atom": -3.311, "structure_is_from": "the Materials Project"}, {"formula": "Y3TaO7", "space_group": "C222_1", "share_of_atoms": 0.458, "formation_energy_eV_per_atom": -3.715, "structure_is_from": "the Materials Project"}], "energy_above_that_mixture_meV_per_atom": -51}, "measured": ["Measured on YTaO4 (C2/c): band gap 5.0 eV (transmittance).", "Measured on YTaO4 (phase not stated): density 7.5 g/cm³ (Nb-activated phosphor).", "Measured on YTaO4 (M' monoclinic, P2/c): formation enthalpy -2067 kJ/mol, or -3.571 eV/atom (powder, 298 K, oxide melt solution calorimetry with literature oxide enthalpies).", "Measured on YTaO4 (M' monoclinic, P2/c): formation enthalpy -2067 kJ/mol (powder, 298 K, oxide melt solution calorimetry with literature oxide enthalpies).", "Measured on YTaO4 (phase not stated): optical gap 5.0 eV (luminescence excitation spectrum).", "Measured on YTaO4 (phase not stated): optical gap 5.2 eV (luminescence excitation spectrum).", "Measured on YTaO4 (C2/c): optical gap 5.0 eV (single crystal, absorption edge from Tauc plots of polarized transmittance).", "Measured on YTaO4 (P2/c): volume 12.22 Å³/atom (diffraction).", "Measured on YTaO4 (P2/c): volume 12.25 Å³/atom (diffraction)."], "structure": {"origin_choice": 2, "cell": {"a": 5.198, "c": 10.96}, "sites": [["Y", "4a", 0, 0.25, 0.125], ["Ta", "4b", 0, 0.25, 0.625], ["O", "16f", 0.1793, 0.0015, 0.7156]], "relaxed_in": "r²SCAN", "before_relaxation": {"source": "a guess, made by putting other elements into another crystal's structure, and relaxing or resizing it with learned potentials", "space_group": "I4_1/a", "origin_choice": 2, "cell": {"a": 5.184, "c": 11.012}, "sites": [["Y", "4a", 0, 0.25, 0.125], ["Ta", "4b", 0, 0.25, 0.625], ["O", "16f", 0.1795, 0.0005, 0.715]]}}, "notes_on_the_results": {"notes": ["In a separate calculation of its elastic constants at 0 K, a strain lowered the structure's energy, so it came out mechanically unstable. These values are for it undistorted.", "The crystal lies 15 meV per atom above another structure of this formula, a measured one (COD 1535553) in space group P2/c. That structure has a formation energy of −3.563 eV per atom and 12.3 Å³ per atom, and is listed with 12 atoms in its primitive cell. On its own mesh of k-points, that structure's gap is 4.6 eV in r²SCAN.", "The relaxed crystal is itself among the listed phases, one built by analogy with a form of NdTaO₄.", "No moments survive from a start with parallel spins.", "The band gap is indirect, from the zone-boundary point k = (0, 0, 1) to a point near k = (0.42, 0.55, 0.08). The least direct gap lies at a point near k = (0, 0, 0.88). Here k is in the reciprocal axes of the conventional cell."]}, "run_times": {"relaxation_and_ground_state": ["The learned potential PET-MAD, first guess at the structure, which DFT may not use (12 atoms): 9 s on 4 vCPUs (Intel Xeon).", "r²SCAN single point, 3 runs (12 atoms): from 6 s (36 k-points) to 9 s (75 k-points, spin-polarised) on 4 vCPUs (AMD EPYC), summing to 23 s.", "r²SCAN relaxation (12 atoms, 75 k-points, 5 steps): 9 s on 4 vCPUs (AMD EPYC).", "r²SCAN single point with band energies, 3 runs (12 atoms, 75 k-points): from 7 s (bands at 28 k-points) to 14 s (bands at 82 k-points) on 4 vCPUs (AMD EPYC), summing to 30 s.", "r²SCAN+SOC single point with band energies (12 atoms, 36 k-points, bands at 12 k-points): 14 s on 4 vCPUs (AMD EPYC).", "Together these used 5.7 vCPU-minutes."]}}